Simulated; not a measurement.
{"formula": "Mg6ZrO8", "space_group": "Fm-3m", "property": "band gap", "method": {"name": "HSE06, without phonons or spin–orbit coupling, but for the values that name the coupling", "program": "dft"}, "notes": ["HSE06's band edges were sought on its k-mesh, at points where the ground state's bands lie at or near their edges, and where its own levels pointed to a narrower gap. So a place that symmetry doesn't fix is usually taken from those bands, and is only rough.", "Coordinates of k are in the reciprocal axes of the conventional cell."], "structure": {"cell": {"a": 8.577}, "sites": [["Mg", "24d", 0, 0.25, 0.25], ["Zr", "4a", 0, 0, 0], ["O", "8c", 0.25, 0.25, 0.25], ["O", "24e", 0.2404, 0, 0]], "relaxed_in": "r²SCAN", "starting_structure": "a guess, made by putting other elements into a structure that a learned potential had relaxed, and scaling its cell"}, "values": {"band_gap_eV": 6.21, "gap_type": "indirect", "valence_top_at": "near k = (0.39, 0.39, 0.03)", "conduction_bottom_at": "Γ", "least_direct_gap_eV": 6.27, "least_direct_gap_at": "Γ", "band_gap_with_spin_orbit_eV": 6.2}, "ground_state": {"method": "r²SCAN", "program": "dft", "energy_above_hull_meV_per_atom": 139, "band_gap_eV": 5.31, "magnetic_order": "none"}, "notes_on_the_results": {"notes": ["The gap with spin–orbit coupling is HSE06's, less the 0.01 eV that the coupling takes from the gap in r²SCAN on this structure."], "on_the_method": {"known_error": "In our tests on 19 crystals other than halides to which it gave over 6 eV, HSE06 missed the measured gap, mostly an edge of absorption, by 0.65 eV on average, and was usually too narrow."}}, "run_times": {"this_property": ["HSE06 single point with band energies (15 atoms, 3×3×3 k-mesh, bands at 1 k-point): 12 s on 16 vCPUs (AMD EPYC).", "r²SCAN+SOC single point with band energies (15 atoms, 4×4×4 k-mesh, with a search for the band edges over many further k-points): 6 s on 16 vCPUs (AMD EPYC).", "Together these used 4.8 vCPU-minutes.", "Of these, the runs added for a study of the band edges with spin–orbit coupling (methods run: r²SCAN+SOC) used 96 vCPU-seconds.", "A calculation may also rest on runs that weren't added for it."]}}